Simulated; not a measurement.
{"formula": "C13H13Br3O3", "space_group": "P-1", "property": "electric field gradients and quadrupole couplings", "method": {"name": "r²SCAN+rVV10", "program": "dft", "known_error": "In our tests on 74 crystals, 83 quadrupole couplings of various elements lay typically 10% from the measured ones, and within 25% four times in five, though small ones can be far off."}, "notes": ["The gradients are for atoms at rest. Vzz is the tensor's principal value of largest size. A coupling is the size of eQVzz/h, for the isotope's tabulated quadrupole moment Q (Stone, IAEA, INDC(NDS)-0833, 2021). A site's number counts its element's sites in the structure's order.", "Our tests had no ²H. Where water or a CH₃, NH₃ or NH₄ group turns, a measured coupling is an average, and can be far smaller.", "The remaining notes are on the crystal's structure and ground state.", "In a crystal of molecules, the gap in r²SCAN+rVV10 was typically 35 to 45% narrower than by G₀W₀ in our tests."], "caution": "Some of these results are doubtful; see the notes after them.", "values": {"sites": {"C1": {"Vzz_1e21_V_per_m2": -4.05, "asymmetry": 0.67}, "C2": {"Vzz_1e21_V_per_m2": 2.72, "asymmetry": 0.61}, "C3": {"Vzz_1e21_V_per_m2": 5.02, "asymmetry": 0.2}, "C4": {"Vzz_1e21_V_per_m2": -2.13, "asymmetry": 0.88}, "C5": {"Vzz_1e21_V_per_m2": 1.39, "asymmetry": 0.66}, "C6": {"Vzz_1e21_V_per_m2": 1.0, "asymmetry": 0.11}, "C7": {"Vzz_1e21_V_per_m2": 0.97, "asymmetry": 0.95}, "C8": {"Vzz_1e21_V_per_m2": 4.58, "asymmetry": 0.14}, "C9": {"Vzz_1e21_V_per_m2": -0.8, "asymmetry": 0.44}, "C10": {"Vzz_1e21_V_per_m2": 3.95, "asymmetry": 0.11}, "C11": {"Vzz_1e21_V_per_m2": -0.99, "asymmetry": 0.57}, "C12": {"Vzz_1e21_V_per_m2": 4.59, "asymmetry": 0.22}, "C13": {"Vzz_1e21_V_per_m2": 2.85, "asymmetry": 0.46}, "H1": {"Vzz_1e21_V_per_m2": 2.59, "asymmetry": 0.03, "isotope": "2H", "quadrupole_coupling_size_MHz": 0.179, "highest_NQR_line_MHz": 0.136}, "H2": {"Vzz_1e21_V_per_m2": 2.94, "asymmetry": 0.05, "isotope": "2H", "quadrupole_coupling_size_MHz": 0.203, "highest_NQR_line_MHz": 0.155}, "H3": {"Vzz_1e21_V_per_m2": 2.78, "asymmetry": 0.03, "isotope": "2H", "quadrupole_coupling_size_MHz": 0.192, "highest_NQR_line_MHz": 0.146}, "H4": {"Vzz_1e21_V_per_m2": 2.87, "asymmetry": 0.03, "isotope": "2H", "quadrupole_coupling_size_MHz": 0.198, "highest_NQR_line_MHz": 0.15}, "H5": {"Vzz_1e21_V_per_m2": 2.75, "asymmetry": 0.06, "isotope": "2H", "quadrupole_coupling_size_MHz": 0.19, "highest_NQR_line_MHz": 0.145}, "H6": {"Vzz_1e21_V_per_m2": 2.65, "asymmetry": 0.07, "isotope": "2H", "quadrupole_coupling_size_MHz": 0.183, "highest_NQR_line_MHz": 0.14}, "H7": {"Vzz_1e21_V_per_m2": 2.82, "asymmetry": 0.03, "isotope": "2H", "quadrupole_coupling_size_MHz": 0.195, "highest_NQR_line_MHz": 0.148}, "H8": {"Vzz_1e21_V_per_m2": 2.79, "asymmetry": 0.01, "isotope": "2H", "quadrupole_coupling_size_MHz": 0.193, "highest_NQR_line_MHz": 0.145}, "H9": {"Vzz_1e21_V_per_m2": 2.78, "asymmetry": 0.03, "isotope": "2H", "quadrupole_coupling_size_MHz": 0.192, "highest_NQR_line_MHz": 0.145}, "H10": {"Vzz_1e21_V_per_m2": 2.66, "asymmetry": 0.07, "isotope": "2H", "quadrupole_coupling_size_MHz": 0.183, "highest_NQR_line_MHz": 0.141}, "H11": {"Vzz_1e21_V_per_m2": 2.64, "asymmetry": 0.08, "isotope": "2H", "quadrupole_coupling_size_MHz": 0.183, "highest_NQR_line_MHz": 0.141}, "H12": {"Vzz_1e21_V_per_m2": 2.76, "asymmetry": 0.01, "isotope": "2H", "quadrupole_coupling_size_MHz": 0.191, "highest_NQR_line_MHz": 0.144}, "H13": {"Vzz_1e21_V_per_m2": 2.72, "asymmetry": 0.01, "isotope": "2H", "quadrupole_coupling_size_MHz": 0.188, "highest_NQR_line_MHz": 0.141}, "O1": {"Vzz_1e21_V_per_m2": -17.2, "asymmetry": 0.36, "isotope": "17O", "quadrupole_coupling_size_MHz": 10.6, "highest_NQR_line_MHz": 3.11}, "O2": {"Vzz_1e21_V_per_m2": -17.9, "asymmetry": 0.97, "isotope": "17O", "quadrupole_coupling_size_MHz": 11.1, "highest_NQR_line_MHz": 2.95}, "O3": {"Vzz_1e21_V_per_m2": -18.5, "asymmetry": 1.0, "isotope": "17O", "quadrupole_coupling_size_MHz": 11.4, "highest_NQR_line_MHz": 3.03}, "Br1": {"Vzz_1e21_V_per_m2": 78.0, "asymmetry": 0.08, "Vzz_axis": "towards a neighbouring C", "isotope": "79Br", "quadrupole_coupling_size_MHz": 582, "highest_NQR_line_MHz": 292}, "Br2": {"Vzz_1e21_V_per_m2": 78.8, "asymmetry": 0.03, "Vzz_axis": "towards a neighbouring C", "isotope": "79Br", "quadrupole_coupling_size_MHz": 588, "highest_NQR_line_MHz": 294}, "Br3": {"Vzz_1e21_V_per_m2": 71.4, "asymmetry": 0.04, "Vzz_axis": "towards a neighbouring C", "isotope": "79Br", "quadrupole_coupling_size_MHz": 533, "highest_NQR_line_MHz": 267}}}, "structure": {"cell": {"a": 6.622, "b": 9.395, "c": 12.315, "alpha": 98.76, "beta": 104.48, "gamma": 105.93}, "sites": [["C", "2i", 0.0197, 0.1978, 0.2184], ["C", "2i", 0.0297, 0.5958, 0.3203], ["C", "2i", 0.064, 0.3038, 0.336], ["C", "2i", 0.0465, 0.5966, 0.2142], ["C", "2i", 0.1083, 0.2999, 0.1442], ["C", "2i", 0.1723, 0.2253, 0.0461], ["C", "2i", 0.2459, 0.5954, 0.3964], ["C", "2i", 0.2286, 0.1647, 0.6122], ["C", "2i", 0.2682, 0.4372, 0.3535], ["C", "2i", 0.2743, 0.5952, 0.2179], ["C", "2i", 0.2942, 0.4377, 0.2313], ["C", "2i", 0.3546, 0.0599, 0.5846], ["C", "2i", 0.4082, 0.6938, 0.3433], ["H", "2i", 0.0289, 0.6607, 0.8931], ["H", "2i", 0.0803, 0.4093, 0.8628], ["H", "2i", 0.0322, 0.1322, -0.0143], ["H", "2i", 0.1148, 0.4114, 0.6523], ["H", "2i", 0.0737, 0.1457, 0.5461], ["H", "2i", 0.2017, 0.1649, 0.6963], ["H", "2i", 0.2293, 0.3091, -0.0012], ["H", "2i", 0.2784, 0.6319, 0.4891], ["H", "2i", 0.3061, 0.1811, 0.0783], ["H", "2i", 0.32, 0.9584, 0.6186], ["H", "2i", 0.3306, 0.0281, 0.4921], ["H", "2i", 0.4088, 0.4206, 0.4123], ["H", "2i", 0.4568, 0.4344, 0.2294], ["O", "2i", 0.0467, 0.7153, 0.6002], ["O", "2i", 0.3775, 0.3105, 0.6148], ["O", "2i", 0.4201, 0.8466, 0.3559], ["Br", "2i", 0.1966, 0.0642, 0.2616], ["Br", "2i", 0.288, 0.9243, 0.8518], ["Br", "2i", 0.3782, 0.6649, 0.0948]], "relaxed_in": "r²SCAN+rVV10", "starting_structure": "a measured one from the Crystallography Open Database"}, "ground_state": {"method": "r²SCAN+rVV10", "program": "dft", "energy_above_hull_meV_per_atom": 275, "magnetic_order": "none"}, "notes_on_the_results": {"notes": ["By Löwdin's projections, Br1's p orbital along the axis of Vzz holds 1.18 electrons, and the two across it 1.94 each on average; Br2's p orbital along the axis of Vzz holds 1.18 electrons, and the two across it 1.95 each on average; Br3's p orbital along the axis of Vzz holds 1.23 electrons, and the two across it 1.96 each on average. These counts move charge from anions to cations, so they compare only between sites with like neighbours, and to about 0.03 electron. In our tests such counts followed large changes of a gradient, but not always those of about 10%.", "Where the asymmetry is near 1, Vzz's sign and axis say little."]}, "run_times": {"this_property": ["r²SCAN+rVV10 single point with electric field gradients (64 atoms, 72 k-points): 21 s on 16 vCPUs (AMD EPYC).", "r²SCAN+rVV10 single point (64 atoms, 72 k-points): 48 s on 16 vCPUs (AMD EPYC).", "Together these used 18 vCPU-minutes."]}}